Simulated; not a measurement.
{"formula": "Y6AsO12", "space_group": "R-3", "property": "surface energy and work function", "of": {"face": "(1 0 -1 1)", "terminations": ["O, with As at 0.19 Å beneath it as cut", "O, with Y at 0.47 Å beneath it as cut"]}, "method": {"name": "r²SCAN on a slab", "program": "dft", "known_error": "In our r²SCAN tests on four faces of Fe and Ni, work functions were 0.25 to 1.0 eV too low, and Fe's mean surface energy matched measurement; other magnets' are untested."}, "notes": ["The slab was started in the crystal's magnetic order, and no other was tried at the face.", "The surface stress is rough: in our test on one face of a metal, it went from 0.8 to 1.9 N/m with the mesh and the thickness.", "The cut breaks 17.4 Y–O (2.23 to 2.50 Å) and 5.0 As–O (1.88 Å) bonds per nm², for the two new faces together.", "The slab's two sides differ, so its energy and stress are their means, and any pair of numbers is in the order of the terminations.", "The slab is bare and stoichiometric. A learned potential (PET-OMat) chose its cut and starting positions, from which r²SCAN relaxed it, with its middle held. A reconstruction may have been missed, and no other thickness was tried.", "The remaining notes are on the crystal's structure and ground state.", "r²SCAN can give a metal moments that are too large, or that the real one lacks, and can choose the wrong order."], "caution": "The crystal's structure or ground state is in some doubt; see the notes after the results.", "values": {"mean_surface_energy_J_per_m2": 1.17, "work_function_eV": [6.76, 5.04], "mean_tensile_surface_stress_averaged_over_directions_N_per_m": -0.5, "outer_atoms_move_out_from_slab_middle_A": [{"O": 0.03}, {"O": 0.1}]}, "structure": {"cell": {"a": 9.659, "c": 9.238}, "sites": [["Y", "18f", 0.0516, 0.2609, 0.6517], ["As", "3a", 0, 0, 0], ["O", "18f", 0.0375, 0.2261, 0.4033], ["O", "18f", 0.0438, 0.1821, 0.8922]], "relaxed_in": "r²SCAN", "starting_structure": "a calculated one from the Alexandria database", "slab": {"atoms": 38, "thickness_A": 12.4, "surface_cell": {"a": 6.37, "b": 6.37, "gamma": 98.6}}}, "ground_state": {"method": "r²SCAN", "program": "dft", "energy_above_hull_meV_per_atom": 69, "magnetic_order": "ferromagnetic"}, "notes_on_the_results": {"notes": ["The remaining notes are on the crystal's structure and ground state.", "The ground state's Fermi level lies about 0.1 eV below a gap of about 4.1 eV, with 1 hole between them for every 19 atoms. The crystal's carriers and moments are those of holes in its anions' p bands. A functional without exact exchange spreads such holes too far, and so can a hybrid on the same symmetric structure. A real crystal would probably trap them, on single anions or in bonds between two, and not be a magnetic metal."]}, "run_times": {"this_property": ["The learned potential PET-OMat, first guess at the structure, which DFT may not use (19 atoms): 7 s on 4 vCPUs (AMD EPYC).", "The learned potential PET-OMat, screening and relaxations of candidate slabs, 5 runs: from 8 s (at most 96 atoms) to 6.2 min (at most 96 atoms, 13 faces) on 16 vCPUs (AMD EPYC), summing to 12 min.", "r²SCAN relaxation in a fixed cell, 3 runs (spin-polarised, cell with vacuum): from 2.4 min (76 atoms, 18 k-points, 8 steps) to 15 min (114 atoms, 12 k-points, 18 steps) on 16 vCPUs (AMD EPYC), summing to 23 min.", "r²SCAN single point, 6 runs (spin-polarised): from 88 s (19 atoms, 945 k-points) to 7.5 min (114 atoms, 27 k-points, cell with vacuum) on 16 vCPUs, summing to 23 min.", "r²SCAN single point with band energies (76 atoms, 45 k-points, bands at 17 k-points, spin-polarised, cell with vacuum): 3.6 min on 16 vCPUs (AMD EPYC).", "Together these used 17 vCPU-hours.", "These runs were for 3 cuts of its faces together."]}}